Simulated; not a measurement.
{"property": "XPS core-level shifts at a defect", "host": "monoclinic ZrO₂", "formula": "ZrO2", "space_group": "P2_1/c", "defect": "Mg on a site of Zr next to Nb on a site of Zr", "symbol": "Mg_Zr–Nb_Zr(-1)", "charge": -1, "series": ["Core-level shifts of Mg in monoclinic ZrO₂", "Core-level shifts of Nb in monoclinic ZrO₂", "Core-level shifts of the host's atoms around a guest on a site of Zr next to Nb on a site of Zr in monoclinic ZrO₂"], "method": "Every value is calculated by DFT, and not measured, in the plane-wave PAW program VASP 6.6.1. The cell has 144 sites, on a lattice from r²SCAN in our DFT code, with one mean-value k-point, a cutoff of 410 eV and the PAW files Mg_GW, Nb_sv, O and Zr_sv. The start is the lowest state of this charge in an earlier search of many sites, shapes and spins, in r²SCAN and HSE06. Its relaxation is in the meta-GGA r²SCAN, as a closed shell. That state's bonds, charges and core levels are used to choose at most three atoms, within 5.5 Å of the defect. On that structure, r²SCAN, the screened hybrid HSE06 and the GGA PBEsol give each one's binding energy as the difference of two total energies (ΔSCF), without and with a whole core hole. Its electron leaves the cell, the valence electrons relax, and the atoms and the other core electrons are held. The hole has no spin, and there is no spin–orbit coupling. Such an energy holds a constant of the PAW file, so only its shift is given, from a reference in the same supercell. Our own code aligns each cell with the perfect one by its far atoms' core levels, and takes out the potential of a charged defect's images, as Kumagai and Oba's point charges (Phys. Rev. B 89, 195205) in the crystal's calculated static permittivity. Bader charges are from critic2, with the smooth valence density summed in the whole density's basins, so they can differ from all-electron ones. The warm-ups start from neutral atoms' density, which in a charged cell draws a harmless warning from VASP's mixer (BRMIX).", "definitions": "A positive shift is to a higher binding energy. It's that between two peaks of one sample, with one Fermi level, in the limit of few defects. A defect that moves the Fermi level also moves all the peaks together, which isn't counted. A charged defect's own potential is counted, with no screening by free carriers or by a nearby defect of the other sign. The initial-state part is from the Kohn–Sham core level in the ground state, and the screening part is the rest, which is negative where the electrons screen the hole better than at the reference. The final state is the one that an SCF with a closed shell reached, and there are no satellites, widths or intensities. Few atoms lie beside a dilute defect, so a shift doesn't show that its peak could be seen. A small v is a vacancy.", "lab_check": "This method missed its lab check, whose mark was a mean miss of 25%. On 36 shifts of a host's atom with one or two known bonds changed, r²SCAN's mean miss was 0.63 eV, or 56% of the measured shifts' mean size (59% in HSE06 and 52% in PBEsol). Of the 34 that were measured at 0.3 eV or more, it gave 33 the right sign and 1 almost no shift, but it gave the smaller shift of Si–H in silicon the wrong sign. All are lines of O, C, Si, Ge or As, so no metal's line was checked, and none was measured at a lone defect in a bulk crystal. They are of the same bond at a surface, at an interface or in a film, where its strain, screening and charge differ. Our shift was too large in 13 of the 14 where our defect was charged (mostly O–H), and too small in 15 of the 22 where it was neutral. On 6 shifts between two forms of a guest, mostly in heavily doped or implanted samples, r²SCAN's mean miss was 2.55 eV (89%), with every sign right. Most of that miss is from two shifts in SiO₂ between forms of opposite charge, which it made about 2.5 times too large.", "known_error": "In our tests in r²SCAN, a cell about twice as large moved 35 shifts at 16 charged defects by a mean 0.02 eV (1.5% of their mean size) and at most 0.08, and 12 shifts at 6 neutral ones by a mean 0.04 eV (6%) and at most 0.15, at a deep defect in silicon. A cutoff of 600 eV with harder PAW files for the light elements moved 20 shifts by a mean 0.01 eV (0.7%). Like atoms' core levels in the perfect cells differ by up to 0.04 eV, and mostly by under 0.01, so a shift of under 0.1 eV means little. Searching 61 defects again, with three times the random moves, found a lower state at 7 of their 183 stable charges (4%).", "notes": ["In our test on one pair of gas molecules, the frozen core of this PAW file for Mg made the Mg 2p shift 13% larger than all-electron ΔSCF's in PySCF."], "lines": [{"line": "Mg 2p", "atom": "Mg1", "which": "the defect's own Mg", "neighbours_in_r²SCAN": "7 O at 2.08 to 2.48 Å", "Bader_charge_in_r²SCAN_e": 1.72, "against": "the line of Mg_Zr(-2) in the same crystal", "shift_eV": {"r²SCAN": 0.3, "HSE06": 0.31, "PBEsol": 0.28}, "agreement_between_methods": "The three methods agree on the sign. They span 0.03 eV, or 10% of their mean size.", "parts_in_r²SCAN_eV": {"initial_state": 0.29, "screening": 0.01}, "alignment_and_images_included_in_r²SCAN_eV": 0.16, "reference_sites_in_r²SCAN": [{"neighbours": "7 O at 2.02 to 2.52 Å", "Bader_charge_e": 1.71}]}, {"line": "Nb 3d", "atom": "Nb2", "which": "the defect's own Nb", "neighbours_in_r²SCAN": "7 O at 1.85 to 2.34 Å", "Bader_charge_in_r²SCAN_e": 2.8, "against": "the line of Nb_Zr(+1) in the same crystal", "shift_eV": {"r²SCAN": -0.47, "HSE06": -0.5, "PBEsol": -0.45}, "agreement_between_methods": "The three methods agree on the sign. They span 0.05 eV, or 11% of their mean size.", "parts_in_r²SCAN_eV": {"initial_state": -0.53, "screening": 0.06}, "alignment_and_images_included_in_r²SCAN_eV": -0.41, "reference_sites_in_r²SCAN": [{"neighbours": "7 O at 1.92 to 2.26 Å", "Bader_charge_e": 2.83}]}, {"line": "O 1s", "atom": "O3", "which": "the O whose bonds the defect changes most, or one of several such, which is on or near a site of its own, 1.9 Å from the nearest part of the defect", "neighbours_in_r²SCAN": "1 Nb at 1.85 Å, 1 Mg at 2.11 Å and 1 Zr at 2.22 Å", "Bader_charge_in_r²SCAN_e": -1.19, "against": "the line of O on the same kind of site in the perfect crystal", "shift_eV": {"r²SCAN": 0.18, "HSE06": 0.19, "PBEsol": 0.15}, "shift_from_the_mean_line_of_all_its_sites_eV": {"r²SCAN": -0.04, "HSE06": -0.06, "PBEsol": -0.08}, "agreement_between_methods": "The three methods agree on the sign. They span 0.04 eV, or 23% of their mean size.", "parts_in_r²SCAN_eV": {"initial_state": 0.36, "screening": -0.18}, "alignment_and_images_included_in_r²SCAN_eV": -0.26, "reference_sites_in_r²SCAN": [{"share": 0.5, "neighbours": "4 Zr at 2.15 to 2.27 Å", "Bader_charge_e": -1.36, "shift_from_the_mean_eV": 0.22}, {"is_this_atom's": true, "share": 0.5, "neighbours": "3 Zr at 2.05 to 2.16 Å", "Bader_charge_e": -1.3, "shift_from_the_mean_eV": -0.22}]}], "structure_in_r²SCAN": {"shape": "One Mg lies on a 7-fold site of Zr, with 7 O at 2.08 to 2.48 Å. One Nb lies on a 7-fold site of Zr, with 7 O at 1.85 to 2.34 Å. Those two atoms are 3.81 Å apart.", "largest_force_eV_per_Å": 0.03, "triplet_above_the_closed_shell_at_this_structure_and_k_point_eV": 3.84, "nearest_and_most_shifted_atoms": {"columns": "atom, x, y and z (Å from the defect's middle), Bader charge (e), and initial-state shift (eV; Mg 2p, Nb 3d, O 1s and Zr 3d) from its own site in the perfect crystal, or for one of the defect's own atoms from its reference", "rows": ["Mg1 1.418 -1.253 -0.228 +1.72 +0.29", "Nb2 -1.418 1.253 0.228 +2.80 -0.53", "O3 -0.321 -0.080 -0.438 -1.19 +0.36", "O4 0.160 2.403 0.533 -1.25 +0.24", "O5 -2.083 2.711 -1.080 -1.32 +0.15", "O6 0.272 -2.786 0.579 -1.32 -0.69", "O7 -2.967 0.233 1.175 -1.32 +0.17", "O8 -0.738 0.675 2.110 -1.26 +0.16", "O9 0.655 -1.961 -2.080 -1.31 -0.54", "O10 2.115 0.182 1.252 -1.38 -0.59", "O11 3.051 -2.424 -1.181 -1.38 -0.65", "O12 -2.600 0.260 -1.374 -1.33 -0.03", "O13 2.568 0.292 -1.406 -1.36 -0.45", "O14 -2.549 2.866 1.484 -1.35 -0.14", "O15 2.684 -2.429 1.547 -1.35 -0.65", "Zr16 -1.009 -0.888 -2.386 +2.65 -0.18", "Zr17 1.036 -3.439 2.417 +2.65 -0.31"]}, "references": {"Mg_Zr(-2)": "One Mg lies on a 7-fold site of Zr, with 7 O at 2.02 to 2.52 Å.", "Nb_Zr(+1)": "One Nb lies on a 7-fold site of Zr, with 7 O at 1.92 to 2.26 Å."}, "primitive_cell_Å": ["5.1534 0.0000 -0.0098", "0.0000 5.2249 0.0000", "-0.8617 0.0000 5.2606"], "supercell_matrix": [[-1, -2, -1], [1, -2, 1], [-2, 1, 1]], "nearest_image_Å": 12.5}, "run_times": ["r²SCAN relaxation in VASP, with core levels and a triplet's single point, 3 runs (144 atoms): 619 to 1,502 s each on 16 vCPUs (AMD EPYC).", "r²SCAN relaxation of the perfect cell in VASP, with core levels and Bader charges (144 atoms): 405 s on 16 vCPUs (AMD EPYC).", "r²SCAN single point in VASP, and its Bader charges in critic2, 4 runs (144 atoms): 184 to 312 s each on 16 vCPUs (AMD EPYC, Intel Xeon).", "r²SCAN single points without a core hole and with each, in VASP, from a semilocal warm-up, 4 runs (144 atoms): 358 to 1,109 s each on 16 vCPUs (AMD EPYC).", "HSE06 single point without a core hole, in VASP, from a semilocal warm-up, 4 runs (144 atoms): 781 to 1,351 s each on 16 vCPUs (AMD EPYC, Intel Xeon).", "HSE06 single point with a core hole, in VASP, from a semilocal warm-up, 7 runs (144 atoms): 994 to 1,462 s each on 16 vCPUs (AMD EPYC, Intel Xeon).", "PBEsol single points without a core hole and with each, in VASP, from a semilocal warm-up, 4 runs (144 atoms): 213 to 523 s each on 16 vCPUs (AMD EPYC, Intel Xeon).", "PBEsol single point without a core hole, in VASP, from a semilocal warm-up (144 atoms): 140 s on 16 vCPUs (AMD EPYC)."]}